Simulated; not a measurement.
{"formula": "KScW2O8", "space_group": "C2/c", "property": "orbital make-up of the electronic states", "method": {"name": "r²SCAN, with Löwdin's projections of the states", "program": "our DFT code", "known_error": "In our tests on 61 crystals, our DFT code and VASP agreed within 0.05 eV on a centre and 1 point on a share nine times in ten, but another choice of orbitals often changes a share by 10 to 60% of itself, and typically moves a centre by 0.1 eV, or by 0.3 for an early metal's d and 0.7 for a metal's p."}, "notes": ["Our DFT code projects the states on free atoms' orbitals, made orthogonal by Löwdin's method, and our own script averages over energy, so counts and shares are approximate.", "A shell's centre is the mean energy of the middle 80% of its filled states, over all its element's atoms, and its marks are the means around their 10% and 90% points. Its count includes its share of the bonds, so a formally empty shell has one too.", "What a shell has below the lowest energy that is counted, as in the 2s bands of N, O and F, is left out, so its count can be short.", "Energies are from the valence-band top, and states are counted down to −12 eV, or −17 for K 3p. A shell may have gaps between its marks, so its centre is a mean and needn't be a level. Weight in a distant band can pull a mark far out, and the centre too.", "The shares of the highest filled and the lowest empty state are means over any states that are degenerate with them. Those within 0.3 eV can differ, since a flatter band nearby can outweigh that state.", "The rest of the states lies in shells that aren't named, such as most elements' outer s, or in no orbital, as between the atoms. Most metals' empty p shells aren't projected on, so their neighbours' counts and shares take in part of that weight.", "The d shell of Sc is wide enough to take in part of the neighbours' states, so its weight in the filled states can be too high.", "These states are calculated without spin–orbit coupling, which would split W 5d.", "The remaining notes are on the crystal's structure and ground state.", "In a wide-gap oxide of Ti, V, Nb, Ta, Mo or W, the gap in r²SCAN is typically 0 to 15% below the measured edge of absorption, by our tests."], "caution": "The crystal's structure or ground state is in some doubt; see the notes after the results.", "structure": {"cell": {"a": 10.669, "b": 9.993, "c": 7.37, "beta": 130.92}, "sites": [["K", "4e", 0, 0.2004, 0.25], ["Sc", "4e", 0, 0.7756, 0.25], ["W", "8f", 0.1992, 0.5001, 0.73], ["O", "8f", 0.0151, 0.3864, 0.9548], ["O", "8f", 0.131, 0.0959, 0.6985], ["O", "8f", 0.2019, 0.1536, 0.1083], ["O", "8f", 0.1914, 0.4237, 0.4437]], "relaxed_in": "r²SCAN", "starting_structure": "a calculated one from the Materials Project"}, "values": {"filled_shells": {"K 3p": {"electrons_per_atom": 6.0, "centre_eV": -10.79, "lower_mark_eV": -10.8, "upper_mark_eV": -10.8}, "Sc 3d": {"electrons_per_atom": 1.1, "centre_eV": -2.67, "lower_mark_eV": -4.8, "upper_mark_eV": -0.9}, "W 5d": {"electrons_per_atom": 3.1, "centre_eV": -3.95, "lower_mark_eV": -5.2, "upper_mark_eV": -1.9}, "O 2p": {"electrons_per_atom": 4.9, "centre_eV": -2.22, "lower_mark_eV": -4.8, "upper_mark_eV": -0.4}}, "shares_within_0.3_eV_of_the_valence_band_top_percent": {"O 2p": 97, "Sc 3d": 1, "W 5d": 1, "the rest": 1}, "shares_within_0.3_eV_of_the_conduction_band_bottom_percent": {"W 5d": 63, "O 2p": 24, "Sc 3d": 9, "the rest": 3}, "shares_of_the_highest_filled_state_percent": {"O 2p": 98, "Sc 3d": 1, "the rest": 1}, "shares_of_the_lowest_empty_state_percent": {"W 5d": 64, "O 2p": 22, "Sc 3d": 11, "the rest": 3}}, "ground_state": {"method": "r²SCAN", "program": "our DFT code", "energy_above_hull_meV_per_atom": 0, "magnetic_order": "none"}, "notes_on_the_results": {"notes": ["The highest energy at which K 3p holds most of the states is −10.75 eV, and the next band begins 5.00 eV above that.", "The remaining notes are on the crystal's structure and ground state.", "Learned potentials relaxed some other structures of this formula and put them higher, and DFT didn't calculate them, so one may still be lower."]}, "run_times": {"this_property": ["Our DFT code, r²SCAN single point with density of states (24 atoms, 80 k-points, 810-point k-mesh for the density of states): 65 s on 16 vCPUs (Intel Xeon)."]}}